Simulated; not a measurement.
{"formula": "YBe3As3", "space_group": "R-3", "property": "Bader charges", "method": {"name": "r²SCAN, with Bader's analysis of the density", "program": "our DFT code", "known_error": "In our tests on over 100 crystals, our DFT code's and VASP's mean charges of an element differed by 0.01 e in the median, and by about 0.3 e at most, in perchlorates, where our DFT code's match a calculation with all the electrons."}, "notes": ["A Bader charge is not an oxidation state: in a salt it's usually smaller, and in an alloy it also counts how the atoms share the space.", "Our own script averages the atoms' charges, and gives any maximum of the density on a bond between two like atoms of a non-metal or metalloid to those atoms."], "caution": "The crystal's structure or ground state is in some doubt; see the notes after the results.", "structure": {"cell": {"a": 6.623, "c": 19.808}, "sites": [["Y", "6c", 0, 0, 0.1663], ["Be", "18f", 0.0007, 0.3302, 0.9581], ["As", "18f", 0.0009, 0.3292, 0.409]], "relaxed_in": "r²SCAN", "starting_structure": "a calculated one from the Alexandria database"}, "values": {"mean_charges_e": {"Y": 1.82, "Be": 1.57, "As": -2.18}, "mean_basin_volumes_Å3": {"Y": 15.1, "Be": 2.7, "As": 34.1}}, "ground_state": {"method": "r²SCAN", "program": "our DFT code", "energy_above_hull_meV_per_atom": 0, "magnetic_order": "none"}, "notes_on_the_results": {"notes": ["The remaining notes are on the crystal's structure and ground state.", "In r²SCAN, a gap as narrow as this crystal's is often half the real one, or less."]}, "run_times": {"this_property": ["Our DFT code, r²SCAN single point with Bader charges (14 atoms, 196 k-points): 26 s on 4 vCPUs (Intel Xeon)."]}}